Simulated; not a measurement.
{"formula": "Ba11Ir4O24", "space_group": "I4_1/a", "property": "refractive index and optical absorption", "method": {"name": "r²SCAN by independent particles, moved to HSE06's gap, without excitons, local fields, phonons or spin–orbit coupling", "program": "dft"}, "notes": ["The remaining notes are on the crystal's structure and ground state.", "The magnetic orders were compared without spin–orbit coupling, which is strong on Ir, and can change which is lowest.", "r²SCAN can choose the wrong magnetic order, or give one to a crystal that really has none."], "caution": "Some of these results are doubtful; see the notes after them.", "values": {"refractive_index_at_589_nm": null, "onset_of_direct_absorption_at_1_per_μm_eV": null}, "structure": {"origin_choice": 2, "cell": {"a": 12.267, "c": 16.74}, "sites": [["Ba", "4a", 0, 0.25, 0.125], ["Ba", "8e", 0, 0.25, 0.3606], ["Ba", "16f", 0.028, 0.0408, 0.7199], ["Ba", "16f", 0.2085, 0.014, 0.1353], ["Ir", "8c", 0, 0, 0], ["Ir", "8d", 0, 0, 0.5], ["O", "16f", 0.0112, 0.4875, 0.1148], ["O", "16f", 0.0732, 0.4261, 0.5835], ["O", "16f", 0.0957, 0.1183, 0.4819], ["O", "16f", 0.0988, 0.4347, 0.4243], ["O", "16f", 0.1127, 0.3872, 0.9881], ["O", "16f", 0.1112, 0.1113, 0.0025]], "relaxed_in": "r²SCAN", "starting_structure": "a guess, made by putting other elements into another crystal's structure, and relaxing or resizing it with learned potentials"}, "ground_state": {"method": "r²SCAN", "program": "dft", "energy_above_hull_meV_per_atom": 0, "magnetic_order": "antiferromagnetic", "kind_of_order_is_decided_in_this_method": false}, "notes_on_the_results": {"notes": ["The unshifted direct gap is under 0.15 eV. The dipoles grow as one over that gap, and a shift doesn't shrink them, so the absorption near the edge can be far too high. So none of the figures in these notes is given as a value.", "Optical spectrum by independent particles, in the DFT code with r²SCAN, without excitons, local fields, phonons or spin–orbit coupling. Every transition is moved up by 0.90 eV, which makes the least direct gap 0.99 eV, as in HSE06. The band gap in HSE06 is 0.94 eV, and without phonons nothing is absorbed between the two.", "The transition across r²SCAN's least direct gap, at Γ, is forbidden or nearly so: its Kane energy 2|p|²/m is under 0.01 eV. The first one at that point whose mean Kane energy is 1 eV or more lies 2.25 eV higher. But absorption is strong just above that gap, from transitions at other k-points, so this one doesn't describe the edge, which is given no Kane energy.", "Averaged over polarisations, absorption reaches 1 per μm (10⁴ cm⁻¹) at 1.02 eV, which is 0.07 eV above the band gap of 0.94 eV, and 10 per μm at 1.05 eV. At 589 nm (2.10 eV) it is 13 per μm.", "The polarisations' onsets lie close together: their spread, from where one reaches 1 per μm to where all do, is 0.03 eV.", "Up to 8 eV, the mean ε₂, smoothed by 0.1 eV, has 5 peaks, of which the lowest in energy and the most prominent are 7.7 at 1.1 eV, 3.5 at 2.2 eV, 8.8 at 3.2 eV and 4.8 at 7.1 eV.", "With the ions held, the mean permittivity is 7.28 in the static limit, for a long-wave index of 2.70 and a birefringence of 0.303. At 589 nm the mean refractive index is 2.86 (2.88 across c and 2.85 along c), with a birefringence of 0.036. That photon's energy lies above the direct gap, so the index there is the real part of a complex one, and can change fast with the wavelength. The mean index doesn't rise from 656 nm to 486, where it is 2.65 and 2.54, so it has no Abbe number.", "Sunlight (AM1.5G) offers 51.3 mA/cm² above the band gap of 0.94 eV, of which a film 500 nm thick on a mirror, with no reflection at its front, absorbs 44.8. With only the radiative loss of a perfect absorber with that gap, the film's efficiency would be 26.9%.", "The shift exceeds the gap that it corrects, so the strength of the absorption near the edge is uncertain. In a magnet one shift for all transitions is crude, and those within an ion's own shell, which colour many such crystals, are missing. If p, d or f levels of Ir form a band edge, spin–orbit coupling mixes them, which can brighten a weak or forbidden transition, though not one that parity forbids.", "HSE06 can hold up moments and open a false gap in a compound of a 4d or 5d metal that is really a metal, as many ruthenates and molybdates are.", "The remaining notes are on the crystal's structure and ground state.", "The magnetic order is undecided, since the lowest states are too close to rank with confidence.", "Without a U, the gap in r²SCAN of a compound with moments on an open d shell can be several times too narrow."], "on_the_method": {"known_error": "Our tests don't cover a spectrum that fails its checks."}}, "run_times": {"this_property": ["HSE06 single point with band energies (78 atoms, 4 k-points, bands at 2 k-points, spin-polarised): 3.5 min on 32 vCPUs (AMD EPYC).", "PBEsol+U single point, 6 runs (78 atoms, 4 k-points, spin-polarised): 25 to 35 s each on 16 vCPUs (AMD EPYC), summing to 3.1 min.", "PBEsol+U search for the lowest filling of the orbitals (78 atoms, 4 k-points, spin-polarised, light settings): 8.5 min on 16 vCPUs (AMD EPYC).", "HSE06 single point with band energies (78 atoms, 4 k-points, bands at 3 k-points, spin-polarised): 83 min on 32 vCPUs (AMD EPYC).", "r²SCAN single point with independent-particle optics (78 atoms, 4×4×4 k-mesh, 727 bands, k·p interpolation between the k-points, spin-polarised): 14 min on 16 vCPUs (AMD EPYC).", "r²SCAN single point with independent-particle optics (78 atoms, 4×4×4 k-mesh, 1 k-point for the optics, 240 empty bands, spin-polarised): 28 min on 16 vCPUs (AMD EPYC).", "Together these used 60 vCPU-hours."]}}